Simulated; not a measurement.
{"formula": "Li3Fe2TiO6", "space_group": "P-1", "property": "effective masses", "method": {"name": "r²SCAN+U without spin–orbit coupling or phonons, as the bare bands' conductivity masses, averaged over each edge's carriers at 300 K", "program": "The DFT code and BoltzTraP2 26.3.1"}, "notes": ["A carrier's mass is the harmonic mean over directions.", "The distance to the next band is the least at one k-point, among the states within 0.1 eV of the edge.", "The moments are held in their order, which a real crystal may have lost at 300 K. Another order, even of nearly the same energy, can halve or double a heavy mass.", "Values are capped at 50 mₑ. A heavier mass is only rough, and the interpolation's noise can make it far too light.", "These masses can depend strongly on the U, and with the same U two codes differed by a quarter in one of our tests. Real carriers in such a crystal may hop as small polarons, which are left out.", "The remaining notes are on the crystal's structure and ground state.", "In our tests on oxides, the gap in r²SCAN with a U missed measured ones by 0.5 eV on average, and was about as often too wide as too narrow.", "r²SCAN+U can choose the wrong magnetic order, or give one to a crystal that really has none."], "caution": "Some of these results are doubtful; see the notes after them.", "values": {"electron_mass_mₑ": 7.6, "electron_masses_by_direction_mₑ": {"at 2° from a": 3.3, "at 4° from the normal to the ac plane": 13, "at 11° from the normal to the ab plane": "over 50"}, "electron_density_of_states_mass_mₑ": 7.8, "effective_density_of_conduction_states_at_300_K_per_cm3": 5.4e+20, "distance_to_the_next_conduction_band_of_its_spin_eV": 0.0, "hole_mass_mₑ": "over 50", "hole_masses_by_direction_mₑ": {"at 22° from the normal to the ab plane": 38, "at 19° from [1−10]": "over 50", "at 32° from the normal to the bc plane": "over 50"}, "hole_density_of_states_mass_mₑ": 31, "effective_density_of_valence_states_at_300_K_per_cm3": 4.3e+21, "distance_to_the_next_valence_band_of_its_spin_eV": 0.68}, "structure": {"cell": {"a": 2.959, "b": 5.944, "c": 6.6, "alpha": 103.48, "beta": 102.32, "gamma": 90.19}, "sites": [["Li", "1a", 0, 0, 0], ["Li", "2i", 0.3261, 0.6635, 0.664], ["Fe", "2i", 0.3519, 0.1495, 0.6526], ["Ti", "1c", 0, 0.5, 0], ["O", "2i", 0.1379, 0.0775, 0.3288], ["O", "2i", 0.157, 0.5904, 0.312], ["O", "2i", 0.4995, 0.7228, 0.9994]], "relaxed_in": "r²SCAN+U (U = 2.5 eV on Fe and 1.4 eV on Ti)", "starting_structure": "a calculated one from the Materials Project"}, "ground_state": {"method": "r²SCAN+U", "program": "dft", "energy_above_hull_meV_per_atom": 46, "magnetic_order": "antiferromagnetic"}, "notes_on_the_results": {"notes": ["Electrons: 3.28 mₑ at 2° from a, 12.8 at 4° from the normal to the ac plane and 80 at 11° from the normal to the ab plane, with a harmonic mean of 7.58. Their density-of-states mass, with all bands and valleys, is 7.75 mₑ. At the edge's own wavevector, the next band of its spin lies 0.13 eV higher. Among the states within 0.1 eV of the edge, that vertical distance falls to zero.", "Holes: 38.0 mₑ at 22° from the normal to the ab plane, 84 at 19° from [1−10] and 270 at 32° from the normal to the bc plane, with a harmonic mean of 72. Their density-of-states mass, with all bands and valleys, is 30.7 mₑ. At the edge's own wavevector, the next band of its spin lies 1.00 eV lower. Among the states within 0.1 eV of the edge, that vertical distance falls to about 0.68 eV.", "The magnetic cell is twice as large as the crystal's primitive cell. That folds the bands, so the next band can be the same one, brought from another wavevector.", "The remaining notes are on the crystal's structure and ground state.", "The crystal's relaxation began in space group C2/m with 12 atoms in the primitive cell, and didn't keep that symmetry.", "The lowest calculated mixture of competing phases rests on the fitted energy of Fe, with which that metal's compounds are usually off by 0.1 eV for each of its atoms, and seldom by over 0.3. Alloys and other metal-rich compounds of Fe are left out in r²SCAN+U, and one of them might lower the mixture."], "on_the_method": {"known_error": "We have no test on magnets or on bands as narrow as its electrons' and holes', whose masses depend strongly on the functional and the U, and whose real carriers often hop as small polarons."}}, "run_times": {"this_property": ["r²SCAN+U single point with band energies, 6 runs (24 atoms, 200 k-points, spin-polarised): from 14 s (bands at 1 k-point) to 77 s (bands at 320 k-points) on 16 vCPUs, summing to 5.0 min.", "BoltzTraP2, band interpolation and Boltzmann transport (24 atoms, 8 bands, 647 irreducible k-points): 11 s on 4 vCPUs (AMD EPYC).", "Together these used 80 vCPU-minutes."]}}